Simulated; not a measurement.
{"formula": "BaFeGe2", "space_group": "C2/m", "property": "relaxed structure and formation energy", "method": {"name": "r²SCAN", "program": "dft", "known_error": "On magnetic metals in our tests, it missed measured formation enthalpies by 0.08 eV per atom and volumes by 2% on average. Its competing phases and elements may have used any of our builds. Put on one zero, their energies agreed within 0.13 meV per atom in nine of ten, but about one magnetic run in fifty ended in another state."}, "notes": ["A learned potential took the relaxation's first steps, and DFT finished it. No distortion of lower symmetry was looked for, except any that an order of spins or orbitals brings, so the crystal may be unstable against one.", "The hull is built from a list of measured and predicted phases of these elements, in the same method. Most of those were relaxed by a learned potential and then loosely by DFT, which in a few left the potential's cell as it was.", "In our tests the cohesive energies of 22 transition metals missed by 0.4 eV per atom on average, and a compound carries its elements' errors in proportion.", "The states at the Fermi level are averaged over about 0.1 eV.", "A label such as Ge1 counts that element's sites, in the structure's order.", "The formation energy is relative to bcc Ba, ferromagnetic bcc Fe and diamond Ge.", "Our list of phases has no other structure of this formula, so none was compared.", "r²SCAN puts the magnetic metals Cr, Fe and Co too low in energy beside many of their compounds, so one that has been made can seem unstable, most of all where that element is among its competing phases. In our tests, the formation energies of CoSb, Co₂P, Zr₂Co, HfCo₂, FeGe, FeSi and Cr₃Si lay about 0.1 to 0.2 eV per atom above measured ones, but those of Pt's alloys with Cr or Fe (CrPt₃, FePt, FePt₃ and Fe₃Pt) lay about as far below.", "r²SCAN can give a metal moments that are too large, or that the real one lacks, and can choose the wrong order."], "caution": "Some of these results are doubtful; see the notes after them.", "structure": {"cell": {"a": 17.417, "b": 4.825, "c": 4.418, "beta": 90.43}, "sites": [["Ba", "4i", 0.1025, 0, 0.2448], ["Fe", "4i", 0.3119, 0, 0.2738], ["Ge", "4i", 0.2488, 0, 0.7695], ["Ge", "4i", 0.4564, 0, 0.2577]], "relaxed_in": "r²SCAN", "before_relaxation": {"source": "a guess, made by putting other elements into a known structure and scaling its cell", "space_group": "Cmcm", "cell": {"a": 4.602, "b": 17.946, "c": 4.367}, "sites": [["Ba", "4c", 0, 0.1076, 0.25], ["Fe", "4c", 0, 0.3177, 0.25], ["Ge", "4c", 0, 0.4565, 0.25], ["Ge", "4c", 0, 0.7492, 0.25]]}}, "values": {"formation_energy_eV_per_atom": -0.285, "energy_above_hull_meV_per_atom": 190, "cohesive_energy_eV_per_atom": 3.9, "band_gap_eV": 0.0, "states_at_fermi_level_per_eV_per_atom": 0.44, "unenhanced_sommerfeld_coefficient_mJ_per_K2_per_mol_of_atoms": 1.03, "density_g_per_cm3": 6.05, "volume_Å3_per_atom": 23.2, "magnetic_order": "antiferromagnetic", "kind_of_order_is_decided_in_this_method": true, "net_moment_μB_per_formula_unit": 0.0, "dimensions_of_bonding": 3, "is_polar": false, "nearest_neighbours_Å": {"Fe–Ge": 2.46, "Ba–Ge": 3.31}, "neighbours": {"Ba": "10 Ge at 3.31 to 3.54 Å, 5 Fe (2 at 3.54 and 3 at 3.65 Å) and 2 Ba at 4.16 and 4.24 Å", "Fe": "5 Ge at 2.46 to 2.64 Å and 5 Ba (2 at 3.54 and 3 at 3.65 Å)", "Ge1": "4 Fe (1 at 2.46, 1 at 2.48 and 2 at 2.64 Å), 4 Ge (2 at 3.16 and 2 at 3.39 Å) and 4 Ba (1 at 3.31, 1 at 3.43 and 2 at 3.54 Å)", "Ge2": "1 Fe at 2.52 Å, 2 Ge at 2.62 and 2.75 Å and 6 Ba (4 at 3.43 and 2 at 3.51 Å)"}, "shortest_distances_of_other_pairs_Å": {"Fe–Fe": 3.81}, "lowest_mixture_of_other_formulas": [{"formula": "BaGe2", "space_group": "Pnma", "share_of_atoms": 0.675, "formation_energy_eV_per_atom": -0.631, "structure_is_from": "the Materials Project"}, {"formula": "Fe15Ge", "space_group": "Cmmm", "share_of_atoms": 0.267, "formation_energy_eV_per_atom": -0.034, "structure_is_by_analogy": true}, {"formula": "Ba3Ge4", "space_group": "P4_2/mnm", "share_of_atoms": 0.058, "formation_energy_eV_per_atom": -0.687, "structure_is_from": "the Materials Project"}], "energy_above_that_mixture_meV_per_atom": 190}, "notes_on_the_results": {"notes": ["The crystal's relaxation began in space group Cmcm with 8 atoms in the primitive cell, and didn't keep that symmetry.", "The Ba₃Ge₄ in the mixture lies 2 meV per atom below a measured form, which is in space group Cmmm (COD 1537183).", "Against the structure on which the magnetic orders were first compared, the lowest one's relaxation strains the crystal by up to 2.2% and shifts atoms by up to 0.12 Å."]}, "run_times": {"relaxation_and_ground_state": ["The learned potential PET-OMat, first guess at the structure, which DFT may not use (8 atoms): 10 s on 4 vCPUs (AMD EPYC).", "r²SCAN single point, 6 runs (8 atoms): from 7 s (48 k-points, spin-polarised) to 17 s (160 k-points, spin-polarised, light settings) on 4 vCPUs (AMD EPYC), summing to 71 s.", "r²SCAN single point, 11 runs (spin-polarised): from 8 s (16 atoms, 80 k-points, light settings) to 57 s (16 atoms, 288 k-points) on 16 vCPUs, summing to 4.9 min.", "r²SCAN relaxation, 3 runs (spin-polarised, 8 steps): from 23 s (8 atoms, 224 k-points) to 2.2 min (16 atoms, 144 k-points) on 16 vCPUs (Intel Xeon), summing to 3.6 min.", "r²SCAN single point with band energies (16 atoms, 288 k-points, bands at 196 k-points, spin-polarised): 3.0 min on 16 vCPUs (Intel Xeon).", "Together these used 3.2 vCPU-hours."]}}